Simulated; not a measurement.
{"film": "amorphous La₂Hf₂O₇", "guest": "Ti", "charge": "+4", "method": "Plane-wave PAW DFT in our DFT code, at Γ, in fixed periodic cells with one added atom of the guest. Many starts were proposed by a learned potential, and r²SCAN found every structure here, with a cutoff of 330 eV, coarse grids and a held total spin. Energies are single points at those structures, with a free spin and the program's search for lower electronic states, in r²SCAN, r²SCAN+rVV10 and PBEsol at 570 eV, and in HSE06 and DD-PBE0 at 510 eV. (The cutoffs are smooth, and the program's warnings quote their upper ends, 10% higher.) Another method may prefer another site, spin or path than r²SCAN's. DD-PBE0 is PBE0 with 1/ε∞ of exact exchange, here 0.24. A full shell with a wide gap was tested for a magnetic state only in r²SCAN. There is no spin–orbit coupling, and no thermal or zero-point term. A cell's highest filled and lowest empty Kohn–Sham levels are given where they lie at the guest, shifted for its images, which can put them outside the gap.", "cells": "The film is modelled by 6 periodic cells, with no surface, which were chosen from 8 for a low energy and a wide gap. First the learned potential PET-MAD-S 1.6 quenched them from the melt at a median rate of about 80 K/ps, with springs to keep hot anions from pairing. r²SCAN, in an earlier build of our DFT code, then aged each by keeping whichever of over 100 local disturbances lowered it, and r²SCAN+rVV10 relaxed it to zero stress. This record uses 2 of them.", "check_against_measurements": "This film and charge haven't been checked. In the method's main check, which it missed, singly charged ions' barriers in SiO₂ and As₂Se₃ were about a quarter too low. Six looser comparisons were from 56% too low to 31% too high, and four disputed or doubtful measurements were missed by factors of 2 to 9.", "known_errors": "Cells' barriers scatter by a median 21% of their mean. A missed chain leaves a barrier too high, and a missed site too low. Searched twice as hard from another seed, 11 barriers under 2.8 eV moved by a mean of 7% (37% at worst). Higher ones are usually too high: 11 moved by a mean of 12% (39% at worst), mostly downwards. The RPA, at r²SCAN's structures, differed from 113 full shells' barriers by a mean of 4%, and VASP's r²SCAN from 14 barriers by 1%. In cells four times as large, 9 barriers at charge +1 moved by a mean of 1.4%, and 3 other saddles weren't found again. Real films have rarer and deeper traps, and other defects, than a few small cells do.", "film_alone": {"atoms_in_a_cell": {"Hf": 20, "La": 20, "O": 70}, "density_g_per_cm3": 7.73, "r²SCAN_permittivity_at_Γ_as_a_median_of_three_cells": {"static": 21.91, "optical": 4.13}, "gap_at_Γ_eV": {"r²SCAN": 4.1, "r²SCAN+rVV10": 4.03, "PBEsol": 3.6, "HSE06": 5.19, "DD-PBE0": 5.84}}, "definitions": "A cell's barrier is the highest top on the lowest chain of hops found that takes the guest from its lowest site to a site at least 10 Å away, and counts from the lowest site. The search, in r²SCAN, pulled the guest from the low sites in many directions, ran elastic bands between some of them, converged the saddles that mattered, and relaxed to both sides of each. The other methods were run only at the first site and r²SCAN's one or two highest tops, so they can miss their own highest. It's that atom's own barrier, with no field and no other defect. The charge is the whole cell's, and the barrier has no correction for its images. The film's strain energy is that of its atoms as they stand, with the guest taken away, over the untouched film. Its lasting change compares the last site with the first, each emptied and relaxed. Two of the film's atoms count as bonded up to 0.33 Å over their covalent radii's sum, unless both are Si, Ge, B or P and they share two or more N, O or C neighbours. A bond is listed as broken or made only if their distance also changes by over 0.5 Å, and a metal's contacts with metals, Si or Ge aren't listed.", "this_charge's_mean_energy_over_the_stablest_at_mid-gap_eV": {"r²SCAN": 0.0, "HSE06": 0.0}, "methods_spread_percent_of_r²SCAN's": 9, "methods_agree_on_the_cells'_order": true, "rates": {"about": "log₁₀ of the rate a second of such a move, from each method's mean barrier, with an assumed prefactor of 10¹³ a second, no field, and the film and the charge unchanged. An error of 0.2 eV is 1.5 powers of ten at 400 °C.", "100 °C": {"r²SCAN": -29.3, "r²SCAN+rVV10": -29.4, "PBEsol": -28.2, "HSE06": -32.1, "DD-PBE0": -32.0, "r²SCAN's_slowest_and_fastest_cells": [-34.3, -24.4]}, "400 °C": {"r²SCAN": -10.4, "r²SCAN+rVV10": -10.5, "PBEsol": -9.8, "HSE06": -12.0, "DD-PBE0": -11.9, "r²SCAN's_slowest_and_fastest_cells": [-13.2, -7.7]}}, "by_cell": {"cell 1": {"search": "12 paths that a learned potential proposed, 153 pulls and 7 bands met 155 sites and 62 converged saddles, in 11,398 force calls, of which the last 3,889 gained little or nothing.", "r²SCAN": {"lowest_site": {"film's_bonds_changed": {"broken": {"Hf–O": 1, "La–O": 4}, "made": {"La–O": 4}}, "neighbours_Å": "O 1.81, O 1.85, O 1.92, O 1.92, O 2.08", "guest's_Bader_charge_e": 2.26, "cell's_moment_μB": 0, "lowest_empty_level": {"over_the_film's_valence_edge_eV": 3.04, "share_on_the_guest": 0.66}, "film's_strain_energy_eV": 9.67, "atoms_within_3.6_Å_of_the_guest_xyz": "O 0.62 1.38 -0.99; O 1.00 -1.54 0.18; O -1.56 0.69 0.87; O -1.23 -0.59 -1.34; O 1.13 0.42 1.69; Hf -2.91 -0.77 -0.11; Hf 2.73 -0.81 1.27; O 3.11 -0.20 -0.65; O -1.96 -2.45 0.61; La 0.93 2.76 1.43; La 0.23 -3.11 -1.35; Hf 2.64 1.51 -1.67; La -0.81 1.10 -3.31"}, "highest_top": {"distance_from_the_lowest_site_Å": 8.4, "film's_bonds_changed_since_then": {"broken": {"Hf–O": 4, "La–O": 11}, "made": {"Hf–O": 1, "La–O": 10}}, "neighbours_Å": "O 1.80, O 1.84, O 1.85, O 1.89, O 2.58", "guest's_Bader_charge_e": 2.2, "cell's_moment_μB": 0, "lowest_empty_level": {"over_the_film's_valence_edge_eV": 3.21, "share_on_the_guest": 0.54}, "film's_strain_energy_eV": 12.02, "atoms_within_3.6_Å_of_the_guest_xyz": "O 1.01 0.95 1.15; O -0.74 -0.99 1.36; O 1.26 -1.26 -0.48; O -1.63 0.59 -0.76; O 1.13 1.62 -1.65; La 1.44 -1.15 2.53; La 2.94 1.02 -0.40; La -2.84 0.15 1.50; O -1.46 -0.98 -2.94; La -0.81 2.78 -1.88; La -0.09 -2.77 -2.11; O -1.80 2.28 1.97"}, "hops": [{"top_eV": 2.02, "top_is": "the highest point of a pull or a band, as no saddle converged", "neighbours_at_the_top_Å": "O 1.80, O 1.82, O 1.90, O 1.96, O 2.52", "next_site_eV": 1.43, "neighbours_there_Å": "O 1.84, O 1.88, O 1.90, O 1.94, O 1.99", "guest_moves_Å": 1.5, "film's_largest_move_Å": 1.0}, {"top_eV": 2.59, "top_is": "the highest point of a pull or a band, as no saddle converged", "neighbours_at_the_top_Å": "O 1.75, O 1.79, O 1.86, O 2.24, O 2.37", "next_site_eV": 1.24, "neighbours_there_Å": "O 1.80, O 1.82, O 1.84, O 1.86, O 2.58", "guest_moves_Å": 3.0, "film's_largest_move_Å": 2.2, "lesser_sites_passed": 4}, {"top_eV": 2.75, "neighbours_at_the_top_Å": "O 1.78, O 1.81, O 1.89, O 1.93, O 2.71", "next_site_eV": 0.09, "neighbours_there_Å": "O 1.78, O 1.78, O 1.81, O 1.84", "guest_moves_Å": 2.2, "film's_largest_move_Å": 1.7, "lesser_sites_passed": 1}, {"top_eV": 1.44, "neighbours_at_the_top_Å": "O 1.79, O 1.81, O 1.82, O 1.86, O 2.85", "next_site_eV": 0.54, "neighbours_there_Å": "O 1.81, O 1.81, O 1.91, O 1.95, O 2.09", "guest_moves_Å": 1.8, "film's_largest_move_Å": 1.0, "lesser_sites_passed": 3}, {"top_eV": 2.66, "neighbours_at_the_top_Å": "O 1.78, O 1.85, O 1.86, O 2.00, O 2.47", "next_site_eV": 1.05, "neighbours_there_Å": "O 1.80, O 1.80, O 1.81, O 1.82", "guest_moves_Å": 2.6, "film's_largest_move_Å": 1.2, "lesser_sites_passed": 2}, {"top_eV": 2.77, "neighbours_at_the_top_Å": "O 1.80, O 1.84, O 1.85, O 1.89, O 2.58", "next_site_eV": 1.77, "neighbours_there_Å": "O 1.84, O 1.86, O 1.91, O 1.97, O 2.01", "guest_moves_Å": 2.0, "film's_largest_move_Å": 1.7, "lesser_sites_passed": 2}], "film's_bonds_changed_at_the_end": {"broken": {"Hf–O": 1, "La–O": 2}, "made": {"Hf–O": 1, "La–O": 3}}, "lasting_change_in_the_film_eV": -0.49}}, "cell 2": {"search": "11 paths that a learned potential proposed, 373 pulls and 18 bands met 293 sites and 67 converged saddles, in 23,780 force calls, of which the last 2,509 gained little or nothing.", "r²SCAN": {"first_site": {"film's_bonds_changed": {"broken": {"Hf–O": 1, "La–O": 9}, "made": {"Hf–O": 3, "La–O": 8}}, "neighbours_Å": "O 1.81, O 1.93, O 1.93, O 1.94, O 2.03", "guest's_Bader_charge_e": 2.27, "cell's_moment_μB": 0, "lowest_empty_level": {"over_the_film's_valence_edge_eV": 2.77, "share_on_the_guest": 0.65}, "film's_strain_energy_eV": 9.18, "atoms_within_3.6_Å_of_the_guest_xyz": "O -1.53 -0.15 -0.97; O -0.48 1.12 1.50; O 1.09 -1.38 -0.79; O 1.03 1.52 -0.64; O -0.20 -1.49 1.35; Hf 0.63 -3.08 0.37; La -2.92 0.68 1.13; La 2.44 0.09 -2.15; O -2.18 2.36 -0.74; La 0.64 -0.08 3.30; O 0.51 0.86 -3.45"}, "highest_top": {"distance_from_the_lowest_site_Å": 9.4, "film's_bonds_changed_since_then": {"broken": {"Hf–O": 7, "La–O": 14}, "made": {"Hf–O": 5, "La–O": 16}}, "neighbours_Å": "O 1.81, O 1.87, O 1.89, O 2.01, O 2.22, O 2.69", "guest's_Bader_charge_e": 2.24, "cell's_moment_μB": 0, "lowest_empty_level": {"over_the_film's_valence_edge_eV": 2.83, "share_on_the_guest": 0.6}, "film's_strain_energy_eV": 12.07, "atoms_within_3.6_Å_of_the_guest_xyz": "O 0.59 -0.38 -1.67; O -1.71 -0.63 -0.40; O -0.09 1.88 0.07; O 1.67 -0.34 1.06; O -0.96 0.30 1.98; O 0.15 -2.67 0.24; Hf -1.57 -0.31 -2.60; La -2.79 1.36 0.33; O -2.07 1.44 -1.86; La 1.06 1.55 2.53; La 0.02 -1.87 2.53; La 3.08 -0.26 -1.18"}, "hops": [{"top_eV": 2.98, "neighbours_at_the_top_Å": "O 1.71, O 1.87, O 1.87, O 1.90", "next_site_eV": 1.03, "neighbours_there_Å": "O 1.77, O 1.91, O 1.93, O 1.93, O 1.98", "guest_moves_Å": 4.5, "film's_largest_move_Å": 1.6, "lesser_sites_passed": 8}, {"top_eV": 3.41, "neighbours_at_the_top_Å": "O 1.81, O 1.81, O 1.88, O 1.90, O 2.38, O 2.85", "next_site_eV": 1.89, "neighbours_there_Å": "O 1.80, O 1.92, O 1.94, O 2.02, O 2.16, O 2.16", "guest_moves_Å": 2.8, "film's_largest_move_Å": 1.3, "lesser_sites_passed": 2}, {"top_eV": 2.83, "neighbours_at_the_top_Å": "O 1.78, O 1.88, O 1.90, O 1.99, O 2.13", "next_site_eV": 0.67, "neighbours_there_Å": "O 1.80, O 1.83, O 1.98, O 2.01, O 2.02", "guest_moves_Å": 2.6, "film's_largest_move_Å": 2.7, "lesser_sites_passed": 5}, {"top_eV": 1.55, "neighbours_at_the_top_Å": "O 1.79, O 1.83, O 1.84, O 1.86, O 2.72", "next_site_eV": 0.64, "neighbours_there_Å": "O 1.78, O 1.88, O 1.93, O 1.96, O 2.05", "guest_moves_Å": 1.0, "film's_largest_move_Å": 1.2}, {"top_eV": 3.5, "neighbours_at_the_top_Å": "O 1.81, O 1.87, O 1.89, O 2.01, O 2.22, O 2.69", "next_site_eV": 1.8, "neighbours_there_Å": "O 1.80, O 1.85, O 1.91, O 1.96, O 1.97", "guest_moves_Å": 3.9, "film's_largest_move_Å": 1.5, "lesser_sites_passed": 6}, {"top_eV": 3.28, "neighbours_at_the_top_Å": "O 1.73, O 1.82, O 1.94, O 1.99, O 2.41", "next_site_eV": 3.13, "neighbours_there_Å": "O 1.73, O 1.82, O 1.96, O 2.03, O 2.08", "guest_moves_Å": 1.8, "film's_largest_move_Å": 2.3, "lesser_sites_passed": 3}], "film's_bonds_changed_at_the_end": {"broken": {"Hf–O": 5, "La–O": 21}, "made": {"Hf–O": 2, "La–O": 18}}, "lasting_change_in_the_film_eV": 1.21}}}, "doubts": ["Some of these results are doubtful; see the notes after them."], "notes_on_the_results": {"doubts": ["In cell 2 the guest leaves the film damaged, so a lower way probably exists, which may be a collective one."]}, "run_times": ["further relaxations at one charge, in r²SCAN at the searches' cutoff, in our DFT code, 2 runs (111 atoms): 106 to 107 s each on one H100.", "a stretch of the search for hops, in r²SCAN at the searches' cutoff, in our DFT code, 9 runs (111 atoms): 452 to 2,533 s each on one H100.", "searches for saddles and their ends with a learned potential, and not DFT, 6 runs (111 atoms): 727 to 972 s each on one shared H100.", "saddles from proposed paths, in r²SCAN at the searches' cutoff, in our DFT code, 3 runs (111 atoms): 351 to 379 s each on one H100.", "single points in r²SCAN, with the search for lower states, in our DFT code, 9 runs (110 to 111 atoms): 324 to 1,156 s each on 8 vCPUs (AMD EPYC 9755).", "single points in r²SCAN, then r²SCAN+rVV10, then PBEsol, with the search for lower states, in our DFT code, 6 runs (111 atoms): 245 to 339 s each on 8 vCPUs (AMD EPYC 9755).", "single points in HSE06, then DD-PBE0, with the search for lower states, in our DFT code, 6 runs (111 atoms): 19 to 26 s each on one H100.", "relaxations of the film with the guest taken out, in r²SCAN at the searches' cutoff, in our DFT code, 3 runs (110 atoms): 456 to 1,268 s each on 4 vCPUs (AMD EPYC, AMD EPYC 9755).", "single point with r²SCAN, then the RPA, in our DFT code, 3 runs (111 atoms): 59 to 66 s each on one H100.", "bands that could complete a lower chain, in r²SCAN at the searches' cutoff, in our DFT code, 4 runs (111 atoms): 25 to 64 s each on one H100."]}